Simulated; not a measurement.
{"formula": "BaZrO3", "space_group": "Pm-3m", "property": "the elastic constants, and the bulk, shear and Young's moduli", "method": {"name": "small strains, starting from the crystal as relaxed in r²SCAN+rVV10", "program": "our DFT code", "run_in": "r²SCAN+rVV10", "as_run": ["Our DFT code strained the relaxed crystal, in r²SCAN+rVV10."], "in_general": "The cell is strained slightly along each independent direction, its atoms are relaxed, and the elastic constants are read from the stresses, in the ground state's own method and magnetic order. The moduli are Hill's means for a dense polycrystal at 0 K. They say how a perfect crystal gives at first, and nothing of when it yields or breaks. Our DFT code, VASP or ABINIT gives the forces and stresses, and our own scripts fit the constants to them. Outside our DFT code they also relax the atoms, and they correct VASP's stress for its cutoff."}, "notes": ["Our DFT code strained the relaxed crystal, in r²SCAN+rVV10."], "structure": {"cell": {"a": 4.193}, "sites": [["Ba", "1a", 0, 0, 0], ["Zr", "1b", 0.5, 0.5, 0.5], ["O", "3c", 0, 0.5, 0.5]], "relaxed_in": "r²SCAN+rVV10", "starting_structure": "a measured one from the Crystallography Open Database"}, "values": {"bulk_modulus_in_GPa": 168, "shear_modulus_in_GPa": 103, "Young's_modulus_in_GPa": 256}, "notes_on_the_results": {"notes": ["Elastic constants in GPa (atoms relaxed under strains of about 1%): C₁₁ = 330, C₁₂ = 86.5, C₄₄ = 91.9.", "A polycrystal, by Hill's mean: bulk modulus 168 GPa, shear modulus 103 GPa, Young's modulus 256 GPa, Poisson's ratio 0.25."]}, "run_times": {"this_calculation": ["Our DFT code, r²SCAN+rVV10 relaxation in a fixed cell for the elastic constants, 2 runs (5 atoms, 256 k-points, 1 step): 34 to 35 s each on 4 vCPUs (Intel Xeon)."]}}